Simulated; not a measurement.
{"material": "amorphous N₅₄Si₄₆ at 2.365 g/cm³", "family": "covalent amorphous films", "design": {"base": "Si", "second": "N", "second_percent": 54, "third": null, "third_percent": 0, "fourth": null, "fourth_percent": 0, "packing": 79}, "nominal_atomic_percent": {"N": 54.0, "Si": 46.0}, "method": "One cell of this glass, which learned potentials quenched from the melt and DFT then relaxed. One cell's values scatter about the glass's. Springs hindered gas molecules from forming while it was hot, and where there is Si they also hinder any O from bonding to C or H. The density is an input. So fast a quench leaves far more dangling bonds than a real film has, and the composition may really crystallise or unmix. VASP then calculated the cells in r²SCAN+rVV10 at one k-point, without spin. A cell counts as relaxed if no force is over 0.15 eV/Å. A learned potential proposes how the ions follow a strain or a field, and directions in which it slides are pinned. That can leave one cell's modulus a fifth too high. The moduli are Voigt's averages, an upper bound. Neighbours are counted within 0.4 Å of the sum of their covalent radii but not across four-membered rings, and their means are over the atoms other than hydrogen. The mean bond length averages each kind of bond's median, and leaves out bonds to hydrogen. The formation energy is from the elements' crystals and molecules, whose runs had their own cutoff and k-meshes, with no correction. The electrons' responses are plain r²SCAN's. The spectrum is of independent electrons on a finer mesh, with the empty bands raised by HSE06's shift. The index is at 633 nm, from ε∞ in a finite field, with that spectrum's dispersion. A defect's absorption can pull a cell's index below √ε∞.", "check_against_measurements": {"summary": "Against measurements on deposited films, at their measured densities, this method's mean error, and its root-mean-square error in a change, were: Young's modulus 15% high and 31% (9 cases, and 4 with no value); index 31% high and 76% (10 cases, and 7 with no value); dielectric constant κ 4% low and 23% (13 cases, and 1 with no value). Over amorphous materials of all sorts, they were 1% high and 2% for 50 bond lengths, and 1% high and 13% for 53 coordination numbers. The index did no better than predicting no change. No formation energy or thermal conductivity was compared.", "properties": {"Young's modulus": {"bar": "missed, with an error in a change of 31%, against a bar of 22% and 143% for predicting no change", "least_change_taken_as_resolved": "37%"}, "dielectric constant κ": {"bar": "missed, with an error in a change of 23%, against a bar of 15% and 40% for predicting no change", "least_change_taken_as_resolved": "27%"}, "mean bond length": {"bar": "missed, with an error in a change of 2.7% among films, against a bar of 2% and 22% for predicting no change", "least_change_taken_as_resolved": "4%"}, "mean coordination number": {"bar": "missed, with an error in a change of 13% (15% among films), against a bar of 10% and 69% for predicting no change", "least_change_taken_as_resolved": "17%"}}, "failed": {"refractive index": "an error in a change of 76%, against a bar of 3.5% and 18% for predicting no change"}}, "atoms_in_the_cell": {"N": 54, "Si": 46}, "density_g_per_cm3": 2.365, "youngs_modulus_gpa": 148.592, "mean_coordination": 3.3, "mean_bond_length_angstrom": 1.78, "formation_energy_ev_per_atom": -0.876, "pressure_gpa": -6.403, "bulk_modulus_gpa": 81.516, "shear_modulus_gpa": 62.11, "electronic_dielectric_constant": 4.406, "hse06_gap_between_levels_at_gamma_ev": 1.546, "failures": [], "structure_from_the_learned_potential": {"cubic_cell_side_angstrom": 11.288, "positions_angstrom": {"N": [[10.411, 10.275, 3.672], [2.488, 4.671, 2.162], [0.838, 10.083, 1.502], [11.01, 3.862, 6.248], [5.998, 5.227, 7.579], [3.222, 9.647, 0.261], [9.688, 3.775, 0.467], [2.29, 4.861, 10.588], [3.774, 9.499, 6.266], [1.885, 2.248, 9.191], [11.07, 4.224, 9.209], [4.018, 0.567, 4.663], [7.918, 7.283, 8.088], [2.079, 2.138, 5.814], [9.602, 6.491, 10.348], [1.397, 10.683, 9.698], [9.96, 8.057, 1.693], [4.179, 3.166, 0.353], [8.786, 4.644, 8.326], [3.577, 6.684, 3.819], [0.053, 5.782, 1.067], [1.97, 4.519, 7.691], [4.046, 0.806, 7.483], [8.631, 3.317, 4.689], [4.887, 2.984, 5.991], [5.12, 5.496, 1.694], [4.917, 5.798, 10.112], [4.124, 0.6, 1.741], [10.835, 8.765, 6.103], [10.994, 4.005, 3.31], [7.982, 5.945, 5.641], [3.432, 9.465, 3.205], [1.782, 1.28, 0.431], [1.418, 8.5, 8.045], [1.834, 1.194, 3.121], [0.545, 8.209, 10.771], [10.802, 1.535, 4.694], [10.539, 1.189, 1.863], [6.367, 9.95, 7.471], [3.936, 0.711, 10.176], [0.918, 8.352, 3.655], [8.848, 5.625, 2.832], [3.572, 6.86, 7.554], [3.906, 9.565, 8.776], [6.232, 4.688, 4.008], [1.529, 10.699, 5.136], [4.353, 3.306, 8.842], [2.243, 4.893, 5.305], [10.58, 6.479, 7.667], [7.475, 0.758, 5.831], [4.316, 2.949, 3.209], [10.112, 8.989, 8.782], [2.23, 7.393, 1.421], [10.614, 1.401, 10.328]], "Si": [[1.692, 8.834, 0.597], [10.253, 4.73, 2.027], [0.488, 9.208, 9.317], [7.165, 7.426, 5.031], [2.276, 5.989, 6.772], [11.043, 9.174, 2.499], [5.414, 6.164, 3.405], [7.967, 4.848, 4.274], [1.448, 3.991, 9.278], [1.762, 5.666, 0.894], [0.936, 1.067, 10.156], [7.724, 5.661, 7.386], [5.158, 3.796, 7.433], [3.204, 10.301, 4.849], [8.802, 7.334, 2.866], [3.135, 10.459, 10.006], [10.376, 3.258, 4.681], [0.297, 9.547, 4.799], [4.129, 4.048, 1.84], [1.156, 1.083, 4.742], [9.514, 7.334, 8.771], [9.839, 0.689, 3.465], [2.569, 5.298, 3.751], [3.983, 4.338, 10.302], [3.751, 1.635, 6.006], [0.467, 7.496, 6.954], [5.068, 6.536, 8.405], [3.505, 1.528, 0.347], [5.704, 3.086, 4.308], [7.718, 10.61, 6.531], [4.672, 10.44, 7.478], [5.566, 6.554, 0.324], [10.207, 2.121, 0.437], [2.535, 7.908, 3.07], [7.771, 1.741, 4.494], [10.412, 4.729, 7.662], [3.523, 1.744, 8.856], [9.983, 9.878, 7.221], [1.442, 3.673, 6.269], [3.548, 1.388, 3.19], [6.568, 8.189, 7.489], [3.745, 10.254, 1.743], [10.638, 7.171, 0.283], [3.067, 8.552, 7.633], [0.92, 0.592, 1.745], [9.703, 4.716, 10.11]]}}, "structure_relaxed_by_dft": {"cubic_cell_side_angstrom": 11.288, "positions_angstrom": {"N": [[10.252, 10.408, 3.642], [2.456, 4.69, 2.155], [0.704, 10.164, 1.43], [11.089, 3.774, 6.407], [6.035, 5.186, 7.598], [3.147, 9.671, 0.265], [9.77, 3.839, 0.553], [2.325, 4.885, 10.616], [3.718, 9.508, 6.268], [1.927, 2.259, 9.202], [11.125, 4.255, 9.295], [4.019, 0.503, 4.654], [7.912, 7.234, 8.176], [2.136, 2.008, 5.924], [9.618, 6.496, 10.362], [1.393, 10.694, 9.65], [9.769, 8.137, 1.581], [4.163, 3.152, 0.38], [8.836, 4.619, 8.423], [2.5, 6.668, 4.111], [0.083, 5.88, 1.1], [2.054, 4.534, 7.76], [4.131, 0.79, 7.495], [8.846, 3.337, 4.662], [4.989, 2.949, 5.952], [5.105, 5.475, 1.643], [4.892, 5.787, 10.068], [4.147, 0.541, 1.745], [10.813, 8.745, 6.07], [0.095, 4.346, 3.548], [8.092, 5.908, 5.74], [3.265, 9.41, 3.221], [1.811, 1.28, 0.43], [1.4, 8.456, 8.013], [1.893, 1.217, 3.126], [0.501, 8.25, 10.745], [10.914, 1.628, 4.65], [10.586, 1.316, 1.904], [6.355, 9.917, 7.413], [3.946, 0.682, 10.179], [0.58, 8.482, 3.496], [9.062, 5.633, 2.956], [3.577, 6.838, 7.437], [3.881, 9.527, 8.765], [6.531, 4.635, 3.82], [1.456, 10.661, 5.072], [4.417, 3.261, 8.856], [2.274, 4.63, 5.355], [10.592, 6.461, 7.674], [7.564, 0.661, 5.721], [4.416, 2.922, 3.194], [10.106, 8.984, 8.748], [2.176, 7.452, 1.395], [10.661, 1.449, 10.371]], "Si": [[1.612, 8.886, 0.585], [10.412, 4.872, 2.144], [0.479, 9.206, 9.276], [7.281, 7.437, 5.156], [2.307, 5.922, 6.574], [10.802, 9.298, 2.401], [6.058, 6.152, 3.014], [8.189, 4.874, 4.331], [1.502, 4.024, 9.316], [1.806, 5.72, 0.903], [0.972, 1.081, 10.155], [7.76, 5.623, 7.467], [5.2, 3.758, 7.424], [3.141, 10.245, 4.83], [8.441, 7.264, 2.606], [3.128, 10.441, 9.993], [10.564, 3.329, 4.806], [0.14, 9.584, 4.726], [4.052, 4.07, 1.894], [1.229, 1.063, 4.757], [9.522, 7.326, 8.782], [9.861, 0.821, 3.473], [1.827, 5.139, 3.78], [4.003, 4.3, 10.313], [3.836, 1.585, 5.999], [0.459, 7.461, 6.89], [5.056, 6.515, 8.349], [3.537, 1.501, 0.359], [5.822, 3.131, 4.248], [7.713, 10.477, 6.413], [4.671, 10.401, 7.474], [5.434, 6.601, 0.263], [10.26, 2.194, 0.464], [2.151, 7.892, 3.094], [7.878, 1.772, 4.509], [10.464, 4.712, 7.744], [3.565, 1.725, 8.863], [9.918, 9.829, 7.179], [1.543, 3.552, 6.437], [3.62, 1.368, 3.191], [6.603, 8.131, 7.422], [3.646, 10.213, 1.781], [10.594, 7.24, 0.292], [3.049, 8.513, 7.598], [0.941, 0.633, 1.749], [9.748, 4.743, 10.178]]}}, "run_times": ["melt and quenches on learned NEPs in LAMMPS, and an anneal on PET-MAD-S 1.6, 6 runs (100 atoms): 2,339 to 4,100 s each on 4 vCPUs (AMD EPYC, Intel Xeon).", "r²SCAN+rVV10 relaxation in VASP, 3 runs (100 atoms): 665 to 1,430 s each on 16 vCPUs (Intel Xeon).", "r²SCAN response to a field in VASP, with no result: 64 s on 16 vCPUs (Intel Xeon).", "r²SCAN+rVV10 elastic constants in VASP, 3 runs (100 atoms): 722 to 1,560 s each on 16 vCPUs (Intel Xeon).", "HSE06 levels in VASP, 2 runs (100 atoms): 90 to 186 s each on 16 vCPUs (AMD EPYC, Intel Xeon).", "r²SCAN optical spectrum in VASP, 2 runs (100 atoms): 676 to 857 s each on 16 vCPUs (AMD EPYC).", "r²SCAN response to a field in VASP (100 atoms): 1,445 s on 16 vCPUs (AMD EPYC).", "r²SCAN response to a field in VASP (again, by damped steps, as the Born charges had missed their sum rule) (100 atoms): 2,786 s on 16 vCPUs (AMD EPYC).", "r²SCAN+rVV10 force constants in VASP (100 atoms): 504 s on 16 vCPUs (AMD EPYC)."]}